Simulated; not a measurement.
{"formula": "Sr4NiTaO8", "space_group": "Cmmm", "property": "band gap and magnetic moments under pressure", "method": {"name": "r²SCAN+U (U = 2.4 eV on Ni), from cells of slightly less and more volume with the shape and atoms relaxed, at 0 K", "program": "dft", "known_error": "In our tests of r²SCAN on nine mostly stiff crystals without moments, the gap's dE/d ln V was on average 1.0 eV from the measured one and its dE/dP 7 meV per GPa, though a soft crystal's error per GPa can be many times that, and those tests say nothing of a magnet's slopes."}, "notes": ["The slopes leave out spin–orbit coupling, which can change them.", "The remaining notes are on the crystal's structure and ground state.", "In our tests on oxides, the gap in r²SCAN with a U missed measured ones by 0.5 eV on average, and was about as often too wide as too narrow.", "r²SCAN+U can choose the wrong magnetic order, or give one to a crystal that really has none."], "caution": "Some of these results are doubtful; see the notes after them.", "values": {"gap_slope_with_pressure_meV_per_GPa": -0.4, "gap_slope_with_log_volume_eV": 0.05, "least_direct_gap_slope_with_log_volume_eV": 0.05, "log_moment_slope_with_log_volume": 1.16, "hydrostatic_bulk_modulus_GPa": 128}, "structure": {"cell": {"a": 5.574, "b": 12.463, "c": 5.556}, "sites": [["Sr", "4i", 0, 0.354, 0], ["Sr", "4j", 0, 0.1422, 0.5], ["Ni", "2a", 0, 0, 0], ["Ta", "2c", 0.5, 0, 0.5], ["O", "4i", 0, 0.1562, 0], ["O", "4j", 0, 0.3381, 0.5], ["O", "8o", 0.2524, 0, 0.2515]], "relaxed_in": "r²SCAN+U (U = 2.4 eV on Ni)", "starting_structure": "a calculated one, made by putting other elements into a structure from the Materials Project or the Crystallography Open Database and relaxing it with the learned potential PET-OMat"}, "ground_state": {"method": "r²SCAN+U", "program": "dft", "energy_above_hull_meV_per_atom": 0, "band_gap_eV": 0.35, "band_gap_with_spin_orbit_eV": 0.36, "magnetic_order": "ferromagnetic", "kind_of_order_is_decided_in_this_method": false}, "notes_on_the_results": {"notes": ["With 1% less and more volume (steps of 0.01 in ln V), and the shape and atoms relaxed, in the same magnetic order, the pressure changes by +1.31 and −1.25 GPa, which is a bulk modulus of 128 GPa. Each 1% of volume changes a by 0.33%, b by 0.32% and c by 0.35%.", "The r²SCAN+U gap changes by −1 meV when squeezed and by 0 meV when stretched, so dE/d ln V is 0.05 eV and dE/dP is −0.4 meV per GPa.", "The least direct gap changes by −1 meV when squeezed and by 0 meV when stretched, so its dE/d ln V is 0.05 eV and its dE/dP is −0.4 meV per GPa.", "The integral of the spin density's size, which is 0.11 μB per atom, changes by −1.14% when squeezed and by +1.19% when stretched, so d ln m/d ln V is 1.16. The net moment doesn't change.", "A slope of under 1 eV in the volume is within the method's error, so even its sign is unsure.", "The remaining notes are on the crystal's structure and ground state.", "The magnetic order is undecided, since the lowest states are too close to rank with confidence."]}, "run_times": {"this_property": ["r²SCAN+U relaxation in a fixed cell, 6 runs (14 atoms, 200 k-points, spin-polarised): from 15 s (2 steps) to 27 s (4 steps) on 16 vCPUs (AMD EPYC), summing to 2.1 min.", "r²SCAN+U single point with band energies, 3 runs (14 atoms, 200 k-points, bands at 48 k-points, spin-polarised): 14 to 20 s each on 16 vCPUs (AMD EPYC), summing to 51 s.", "Together these used 47 vCPU-minutes."]}}